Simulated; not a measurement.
{"film": "Mo5Si3", "face": "Mo₅Si₃(110)", "precursor": "MoH2Cp2", "co_reactants": ["SiH3N(CH3)2"], "abbreviations": {"CpH": "cyclopentadiene, C5H6", "Cp": "cyclopentadienyl, C5H5"}, "about": "A calculated cycle of thermal atomic layer deposition (ALD), in growth on one face of the film itself, so it says nothing of nucleation on another material. Its values are calculated, and use a measurement only where they say so. The precursor and the process may never have been tried, and volatility wasn't calculated. * marks an adsorbed species, (g) a gas and (s) a solid. Formulas show which atoms are joined, and no multiple bonds.", "caveat": "In rev-vdW-DF2's tests of this slab with Cl, CO and an adatom, a finer k-mesh than the energies' moved an energy of adsorption by up to 0.01 eV (0.7%), a wider cell (where the site was the same) by 0.010 eV (0.5%), and more held layers by 0.11 eV (5.8%), where the percentages are of those energies' mean size.", "series": ["Thermal ALD on Mo₅Si₃(110) with SiH3N(CH3)2, in which the metal's precursor changes", "Thermal ALD on Mo₅Si₃(110) from MoH2Cp2, in which the co-reactant changes", "Thermal ALD from MoH2Cp2 and SiH3N(CH3)2, in which the film or its face changes"], "conditions": "MoH2Cp2 at 10 Pa for 2 s, then SiH3N(CH3)2 at 100 Pa for 10 s, each followed by 5 s in vacuum.", "method": {"slab": "The slab was cut from the crystal at rev-vdW-DF2's lattice (a = 9.661, c = 4.905 Å), and is 6.8 Å thick, with its lowest 39% of atoms held and Si outermost. In rev-vdW-DF2 it had the lowest surface energy of 18 endings of 3 low-index faces that aren't polar, each in its smallest cell, at chemical potentials midway between those of the film's equilibria with its two neighbouring solids.", "dft": "Plane-wave PAW DFT in our DFT code. Each adsorbed fragment and each step was calculated alone on a slab about 11 to 14 Å wide. Learned potentials proposed poses and paths, and rev-vdW-DF2 gave the structures and the adsorbates' harmonic vibrations. r²SCAN+rVV10, optB88-vdW and RPBE are single points on those. optB88-vdW is close kin to rev-vdW-DF2, so their agreement shows little. RPBE has no dispersion, and can leave a molecule unbound on those structures, which acts as a false barrier to its landing, so its kinetics means little for bulky precursors.", "network": "The steps were listed by rule: the loss of each ligand, the scissions of small fragments, chosen transfers of H and of ligands, and the ways to volatile products. A step outside that list may be faster. A metal complex or silane that any of our cycles doses is taken only in the pose in which it lands, even where a step makes it on the face. Some have a form that is lower by 0.2 to about 2 eV, so such a step can be far too slow. A larger ligand breaks down only by the one or two routes that a rough search with the learned potential PET-MAD found easiest, and takes H in one order. That choice matters: for one Ru precursor, adding other cycles' carbon fragments cut the growth 7 to 600 times, and the precursor's own deposition thousands of times.", "rates": "Harmonic transition-state theory, on the adsorbates' own modes less a saddle's lowest, with those under 50 cm⁻¹ raised to that, and ideal gases with their full entropy. There's no tunnelling, and equivalent paths count once. Diffusion and a molecule's landing in its adsorbed state are assumed to have no barrier. An atom joins or leaves a solid, with no barrier, as a bare adatom. On a flat face a lone one usually lies well above the solid, so the last ligand may leave more easily at a real step or island. A metal atom can also do so with one of the face's O, as at a kink, and in a further run with one halogen. Either can give etching, which may or may not be real. Where DFT's layers of a compound film's own elements, or of Al or Zn, gather into islands, atoms also pass straight between those and the solids, which can speed etching as well as growth, though a step's values are a lone adatom's. Other atoms first have to leave theirs.", "simulation": "Our own mean-field rate equations, with 15 sites a nm² and nothing fitted to measurements, ran from the clean face for up to 100 cycles. Residues can go on building up for thousands, so even a growth that isn't marked as still changing may later fall, or stop. By-products never return, one with a metal, Si or B but no C or H leaves no faster than its vapour pressure in that functional allows (where it isn't also a reactant, and the calculated solids and 100 Pa of O2 can make it up; RPBE's is often many powers of ten above the others', and can give false etching), and the face keeps its structure. In a cycle, residues stay on top and block the face, and a solid that their chemical potentials favour is only noted. The precursor was also run by itself, on the steps that all its cycles on this face share, and once more with its metal's carbides, nitrides, oxides and phosphides free to grow and one atomic layer of the film within reach. Any carbon of its own can also become graphite, with no barrier, in a third such run, and in no other. In those three its own O, and its N except on a nitride, are crowded as its other fragments are. No other solid has a surface of its own, so the model can miss the growth of an oxide that ends a real window. The cycles ended sooner only where they repeated exactly, or were very slow to integrate. Any others are marked as still changing if their deposit varied by over 5% plus 0.005 atoms a nm² in the last 30, unless they swing. A swing's mean can depend on the time steps. The metal and each calculated compound of the film's two elements can grow, with no barrier to nucleation or to mixing, though a bare metal atom reaches a compound only through its pure solid, and one atomic layer of the earlier film can react in each cycle, or in the whole of a reactant's run by itself. Many windows rest on that depth. Si or B that nothing takes up stays adsorbed, so its dose limits itself by assumption. Bare foreign adatoms that are under 1e-20 a site name no solid, unless the face also holds islands of them, or bare carbon chains.", "crowding": "A fragment's binding weakens as in DFT's layers of it, or of one with the same two or more atoms other than H, and steeply beyond the densest, which a small cell can make too sharp for a large ligand. Any other, and NH3, is raised by the layer's spreading pressure times its van der Waals footprint, and if it's volatile by at most its binding. Any attraction in DFT's layers is left out, unless single atoms gather into islands. A gas with a calculated vapour pressure counts as volatile above 1e-4 Pa, a sharp switch that can itself start or stop the growth. Only this cycle's own layers lend their curves, so another cycle on this face may crowd the same fragment differently. A molecule that may lie on top of the layer takes almost no room, so one that evaporates slowly can pile up past a layer. A metal complex's saddle is raised as its reactants are, and any other by the mean of its two sides. There are no hydrogen bonds between unlike species, so NH3 and H2O are hindered too much. In 5678 of our rev-vdW-DF2 calculations of a fragment or a saddle in a layer of another, made after this rule was chosen, the mean rise was 0.52 eV, and 0.80 eV by this rule, whose mean error was 0.50 eV (77% of the rises' mean size). 40% of those layers were of O, CO, Cl or F, and 75% on pure metals. A full layer can jam, since a step's products need their whole size in it, which can give a false lack of growth. Growth can be very sensitive to those sizes: making one residue 7% smaller cut one cycle's a hundredfold, and giving fragments that differ only in H their own sizes, in place of one, moved some onsets by over 200 K, in several functionals alike. The model also assumes that H crowds only H, that bare metal atoms crowd only each other, that a co-reactant's own O, N, halogen, Si, B, Al or Zn species crowd only each other (but for O beside a halide or oxide precursor), and that all the rest crowd each other. In DFT's layers those groups do crowd each other. The assumption stands in for a real layer's defects and for reactions on top of it, so the groups' amounts can add up to more than a real face holds. One further run has a single group. Where a layer was calculated in two cells, and its lone fragment binds more strongly in the wider one than in the narrower, that gain is left out, as is any smaller repulsion."}, "checks_against_measurements": ["This model missed our pass mark against published processes (70% of each outcome right, and temperatures within 50 K, better than guessing their median and 75% in order). So did an earlier version, whose cases guided its changes. It ran at its own doses, on flat faces, and is fitted to no case, but wasn't built blind to any. Growth counted, self-limited or not, at any temperature that the paper tried, unless one foreign solid stayed favoured. The figures are rev-vdW-DF2's. Its new cases are too few for a pass. Of 6 processes that grew the metal, it grew it in 3, but all of those are just old cases with one more dose. In 6 that grew an oxide or a nitride, it grew no metal, but nothing else either. For 7 precursors, its temperatures of decomposition were a mean 219 K from the published ones (42% of the absolute temperature; +162 K with its sign), or 120 K (23%; +40 K) if their carbon can become graphite, against 85 K for guessing their median. Many of the published ones are only upper bounds, and one is disputed. On the old cases, which are no test of the changes, it grew the metal in 19 of the 24 that did (RPBE in 4, and rev-vdW-DF2 in 2 if every adsorbate crowds every other), and wrongly in 3 of the 11 that didn't. It was off by 78 K (16%; +58 K) in 18 lowest reported temperatures of growth, against 47 K for guessing, and by 267 K (50%; +255 K) in 8 of decomposition, or 126 K (24%; +37 K) with graphite, against 86 K. Temperatures outside 50 to 650 °C count as those ends, and without graphite 9 of the 15 precursors didn't decompose below 650 °C. Most of the processes that grew the metal burn the ligands of Ru, Rh or Ir, and none confirms the model's growth from a chloride, or of a silicide or an aluminide.", "The model also missed our pass mark on published processes for Co, Cu, Ni, Pt, W and four nitrides, with no silicide or aluminide among them. They were listed beforehand, but the model was then changed after runs on closely related cycles, and a few weren't calculated. In rev-vdW-DF2 it grew the metal in 13 of 15 that did (7 if every adsorbate crowds every other, and 4 in RPBE), though two of those were only a Cu precursor's own decomposition. The count stayed at 13 until more of nitrogen's steps were added, which made it 14, but that came after these results had been seen, so the gain is no test. It grew the metal in just 2 of 12 more that had been set aside as poorer tests. It grew a conducting nitride in 2 of 10 that did, and only from 450 °C. Of 28 that gave an oxide, another nitride or nothing, it wrongly grew the conductor in 11 (4 with that crowding), and nothing in 14. With O₂ or O₃ as the only co-reactant, all 12 processes of Co, Cu, Ni and W really gave oxides, but it gave the metal in 7. It was off by a mean 122 K (23% of the absolute temperature; +89 K with its sign) in 11 lowest reported temperatures of growth, most of all on the nitrides, against 79 K for guessing their median. In 11 temperatures of decomposition, many only bounds and none on Cu or Ni, it was off by 264 K (51%; +264 K), or 135 K (26%; +84 K) with graphite, against 66 K. Those figures count as 650 °C the 2 that didn't grow below that, and the 7 that didn't decompose (1 with graphite).", "Against the tabulated enthalpies of 26 whole reactions of 12 precursors (halides, carbonyls and RuO₄), for each molecule of precursor, the mean absolute error was 1.57 eV (47% of the mean size) in rev-vdW-DF2, 1.59 (47%) in r²SCAN+rVV10, 1.94 (57%) in optB88-vdW and 1.76 (52%) in RPBE. Every one was too far uphill in every method, so the methods' spread doesn't show this error. VASP repeated three of them in all but RPBE, and was a further 0.05 to 0.36 eV uphill (2% to 13% of the error). In rev-vdW-DF2, 93 differences between them of over 0.3 eV (5.1 on average) were 15% off, and 95% had the right sign. So rev-vdW-DF2 missed our pass mark (0.5 eV and 15%). For 3 that burn two precursors' ligands, the mean absolute error was 5.53 eV (8.9% of the mean size) in rev-vdW-DF2, 4.46 (7.1%) in r²SCAN+rVV10, 5.67 (9.1%) in optB88-vdW and 4.88 (7.8%) in RPBE. So rev-vdW-DF2 missed our pass mark (the same).", "Against 15 barriers of small molecules on Ru, Rh, Ir and NiAl, derived from measurements (three are those of functionals that match molecular beams, one of them RPBE), the mean absolute error was 0.41 eV (46% of the mean size) in rev-vdW-DF2, 0.50 (55%) in r²SCAN+rVV10, 0.35 (39%) in optB88-vdW and 0.16 (18%) in RPBE. On average rev-vdW-DF2 put the 7 from the gas 0.56 eV (77%) too low, the 5 splittings on the surface 0.29 eV (31%) too low and the 3 recombinations 0.28 eV (22%) too high. In rev-vdW-DF2, 29 differences between them of over 0.2 eV (0.87 on average) were 58% off, and 86% had the right sign. So rev-vdW-DF2 missed our pass mark (0.2 eV and 25%, with differences under 50% off and 85% right in sign). RPBE met it. Trends between faces are barely tested. No measured case had a halogen, a precursor or a large ligand, or was on Mo or a silicide.", "Against 9 binding energies of H, O and small molecules on Ru, Rh and Ir, derived from measurements, the mean absolute error was 0.33 eV (29% of the mean size) in rev-vdW-DF2, 0.49 (43%) in r²SCAN+rVV10, 0.33 (29%) in optB88-vdW and 0.29 (25%) in RPBE. In rev-vdW-DF2, all of them were too strong. RPBE's error is mostly that of NH₃ and two alkanes, which it binds too weakly or not at all. In rev-vdW-DF2, 7 differences between them of over 0.2 eV (0.61 on average) were 25% off, and 100% had the right sign. So rev-vdW-DF2 missed our pass mark (0.2 eV and 25%, with differences under 50% off and 85% right in sign). Trends between faces are barely tested. No measured case had a halogen, a precursor or a large ligand, or was on Mo or a compound."], "this_network": {"fragments": 88, "steps": {"with a saddle": 129, "with no saddle on their lowest proposed path": 2, "with an estimated top": 4}, "layers": 17}, "how_steps_are_given": "Each functional's list is the reaction energy and the barrier (electronic, in eV), and log10 of the rate constant per second at 200, 300 and 400 °C. All are for the bare face, and count from reactants that lie apart, so crowding changes them. A rate is the constant times each reactant's coverage, and a landing's is for one site at its dose's pressure. The bonds and the prefactor are rev-vdW-DF2's, and the prefactor goes with the electronic barrier at 300 °C. The lists of fastest steps rank only scissions, chosen transfers and desorption, and not additions or most other reverse steps, which may be faster.", "cycle": {"simulation": "rev-vdW-DF2's at 400 °C", "outcome": "no growth of Mo5Si3, with solid SiC favoured", "route": "A closed route for one unit of film, which doesn't run at any useful rate. It's pieced together from the commonest steps in any of that simulation's cycles, with a preference for taking up a co-reactant and for ordinary by-products.", "net": {"reaction": "5 MoH2Cp2(g) + 3 SiH3N(CH3)2(g) → Mo5Si3(s) + 10 CpH(g) + 3 CH3NCH2(g) + 6 H2(g)", "electronic energy, and free energy at 200, 300 and 400 °C with each gas at 1 bar, in eV": {"rev-vdW-DF2": [1.85, -6.23, -7.84, -9.42], "r²SCAN+rVV10": [2.83, -5.25, -6.86, -8.44], "optB88-vdW": [2.25, -5.82, -7.43, -9.02], "RPBE": [-0.11, -8.18, -9.79, -11.38]}, "agreement": "The functionals agree on the sign at 300 °C, where they differ by up to 2.93 eV, or 37% of its mean size.", "by_other_methods": {"about": "Enthalpy at 298 K, partly from measurement. The gases and the solid's free atoms are in each method, in Gaussians, with rev-vdW-DF2's vibrations. The atoms condense by their elements' measured enthalpies of sublimation (CRC Handbook, 2000), and a compound forms from its elements in rev-vdW-DF2. It has no spin–orbit coupling, whose lowering of a heavy atom would put deposition further downhill. No rate or simulation uses it. Against the tabulated enthalpies of 12 reductions of gaseous halides and oxides by H₂, the mean absolute error was 0.46 eV (20% of the mean size) in ωB97M-V, 0.55 (23%) in ωB97M(2) and 0.35 (15%) in CCSD(T). So ωB97M-V missed our pass mark (0.5 eV and 15%). On the 26 reactions by which the slabs' methods were checked, the mean absolute error was 0.72 eV (21% of the mean size) in ωB97M-V, 0.85 (25%) in ωB97M(2) and 0.32 (9.4%) in CCSD(T). On the 3 that burn ligands, the mean absolute error was 1.68 eV (2.7% of the mean size) in ωB97M-V, 1.68 (2.7%) in ωB97M(2) and 0.32 (2.1%) in CCSD(T) (on the 1 that gave a value). No scored case had Rh or Ir.", "enthalpy_at_25_°C_eV": {"CCSD(T)": -0.08, "ωB97M-V": -1.17, "ωB97M(2)": 2.02}}}, "doses": [{"dose": "MoH2Cp2", "sum": "5 MoH2Cp2(g) + 10 Mo(Cp)* + 5 CCHCHCC* → 15 Mo(cyclo[CCHCHCHCH])* + 10 CpH(g)", "steps": [{"step": "MoH2Cp2(g) → MoH2Cp2*", "times": "5", "rev-vdW-DF2": [-1.57, 0.0, 3.7, 3.7, 3.7], "r²SCAN+rVV10": [-1.71, 0.0, 3.7, 3.7, 3.7], "optB88-vdW": [-1.64, 0.0, 3.7, 3.7, 3.7], "RPBE": [0.1, 0.1, -2.8, -2.5, -2.2]}, {"step": "MoH2Cp2* → MoH2(Cp)* + (Cp)*", "times": "5", "note": "Its top is the highest of several saddles.", "rev-vdW-DF2": [-1.49, 0.31, 10.8, 11.2, 11.6], "r²SCAN+rVV10": [-1.53, 0.36, 10.2, 10.8, 11.2], "optB88-vdW": [-1.34, 0.3, 10.9, 11.3, 11.6], "RPBE": [-1.46, 0.28, 11.1, 11.5, 11.8], "bonds_at_the_saddle": "Mo–C 2.66 Å", "log10_prefactor": 14.0}, {"step": "MoH2(Cp)* → MoH(Cp)* + H*", "times": "5", "rev-vdW-DF2": [-0.32, 0.03, 13.0, 13.1, 13.1], "r²SCAN+rVV10": [-0.36, 0.03, 13.0, 13.1, 13.1], "optB88-vdW": [-0.34, 0.04, 13.0, 13.0, 13.0], "RPBE": [-0.33, 0.04, 13.0, 13.0, 13.0], "bonds_at_the_saddle": "Mo–H 2.08 Å", "log10_prefactor": 13.4}, {"step": "MoH(Cp)* → Mo(Cp)* + H*", "times": "5", "rev-vdW-DF2": [-0.08, 0.07, 12.6, 12.7, 12.8], "r²SCAN+rVV10": [-0.11, 0.06, 12.7, 12.8, 12.8], "optB88-vdW": [-0.09, 0.08, 12.5, 12.7, 12.7], "RPBE": [-0.11, 0.08, 12.5, 12.7, 12.7], "bonds_at_the_saddle": "Mo–H 2.15 Å", "log10_prefactor": 13.4}, {"step": "Mo(Cp)* → Mo(cyclo[CCHCHCHCH])* + H*", "times": "15", "rev-vdW-DF2": [0.58, 1.45, -1.6, 0.8, 2.5], "r²SCAN+rVV10": [0.58, 1.54, -2.6, 0.0, 1.8], "optB88-vdW": [0.66, 1.56, -2.8, -0.2, 1.7], "RPBE": [0.93, 1.68, -4.1, -1.2, 0.8], "bonds_at_the_saddle": "C–H 1.54 Å", "log10_prefactor": 13.5}, {"step": "CCHCHCC* + H* → CCHCHCHC*", "times": "5", "rev-vdW-DF2": [-0.53, 0.96, 2.6, 4.4, 5.6], "r²SCAN+rVV10": [-0.65, 1.0, 2.2, 4.1, 5.4], "optB88-vdW": [-0.47, 1.02, 2.0, 3.9, 5.2], "RPBE": [-0.55, 0.89, 3.4, 5.0, 6.2], "bonds_at_the_saddle": "C–H 1.83 Å", "log10_prefactor": 12.9}, {"step": "CCHCHCHC* + H* → CHCHCHCHC*", "times": "5", "rev-vdW-DF2": [0.33, 1.03, 3.4, 5.3, 6.7], "r²SCAN+rVV10": [0.46, 1.19, 1.7, 3.9, 5.5], "optB88-vdW": [0.25, 0.94, 4.3, 6.0, 7.3], "RPBE": [0.17, 0.68, 7.1, 8.4, 9.3], "bonds_at_the_saddle": "C–H 1.66 Å", "log10_prefactor": 14.4}, {"step": "CHCHCHCHC* → cyclo[CCHCHCHCH]*", "times": "5", "rev-vdW-DF2": [-0.01, 0.99, 2.9, 4.7, 6.0], "r²SCAN+rVV10": [-0.04, 1.1, 1.8, 3.8, 5.2], "optB88-vdW": [-0.02, 1.04, 2.4, 4.3, 5.6], "RPBE": [-0.14, 1.03, 2.5, 4.4, 5.7], "bonds_at_the_saddle": "C–C 1.85 Å", "log10_prefactor": 13.4}, {"step": "cyclo[CCHCHCHCH]* + H* → (Cp)*", "times": "5", "rev-vdW-DF2": [0.32, 1.02, 2.4, 4.2, 5.6], "r²SCAN+rVV10": [0.43, 1.2, 0.5, 2.7, 4.2], "optB88-vdW": [0.31, 1.09, 1.7, 3.7, 5.1], "RPBE": [0.31, 1.26, -0.1, 2.1, 3.8], "bonds_at_the_saddle": "C–H 1.70 Å", "log10_prefactor": 13.3}, {"step": "(Cp)* + H* → CpH*", "times": "10", "rev-vdW-DF2": [-0.34, 0.63, 6.4, 7.6, 8.4], "r²SCAN+rVV10": [-0.39, 0.64, 6.2, 7.5, 8.3], "optB88-vdW": [-0.31, 0.66, 6.1, 7.3, 8.2], "RPBE": [-0.29, 0.59, 6.9, 8.0, 8.7], "bonds_at_the_saddle": "C–H 1.57 Å", "log10_prefactor": 13.1}, {"step": "CpH* → CpH(g)", "times": "10", "rev-vdW-DF2": [1.69, 1.69, 1.2, 4.2, 6.3], "r²SCAN+rVV10": [1.85, 1.85, -0.6, 2.7, 5.0], "optB88-vdW": [1.62, 1.62, 1.9, 4.8, 6.8], "RPBE": [0.48, 0.48, 13.0, 13.1, 13.1], "log10_prefactor": 19.0}]}, {"dose": "SiH3N(CH3)2", "sum": "15 Mo(cyclo[CCHCHCHCH])* + 3 SiH3N(CH3)2(g) → Mo5Si3(s) + 10 Mo(Cp)* + 5 CCHCHCC* + 3 CH3NCH2(g) + 6 H2(g)", "steps": [{"step": "Mo(cyclo[CCHCHCHCH])* → Mo* + cyclo[CCHCHCHCH]*", "times": "5", "note": "Its top is the highest of several saddles.", "rev-vdW-DF2": [1.7, 2.64, -15.1, -10.2, -6.8], "r²SCAN+rVV10": [1.7, 2.92, -18.1, -12.7, -8.9], "optB88-vdW": [1.6, 2.5, -13.6, -9.0, -5.7], "RPBE": [1.47, 2.74, -16.2, -11.1, -7.6], "bonds_at_the_saddle": "Mo–C 4.39 Å", "log10_prefactor": 13.0}, {"step": "SiH3N(CH3)2(g) → SiH3N(CH3)2*", "times": "3", "rev-vdW-DF2": [-1.5, 0.0, 5.0, 4.9, 4.9], "r²SCAN+rVV10": [-1.64, 0.0, 5.0, 4.9, 4.9], "optB88-vdW": [-1.41, 0.0, 5.0, 4.9, 4.9], "RPBE": [-0.54, 0.0, 5.0, 4.9, 4.4]}, {"step": "SiH3N(CH3)2* → SiH2N(CH3)2* + H*", "times": "3", "note": "Its lowest proposed path had no saddle. Any further barrier is the height of a pose on that path over the lowest one.", "rev-vdW-DF2": [-0.7, 0.0, 13.0, 13.1, 13.1], "r²SCAN+rVV10": [-0.7, 0.0, 13.0, 13.0, 13.1], "optB88-vdW": [-0.73, 0.0, 13.0, 13.1, 13.1], "RPBE": [-0.73, 0.0, 13.0, 13.1, 13.1], "log10_prefactor": 13.1}, {"step": "SiH2N(CH3)2* → SiHN(CH3)2* + H*", "times": "3", "rev-vdW-DF2": [-0.18, 0.71, 6.0, 7.3, 8.2], "r²SCAN+rVV10": [-0.24, 0.68, 6.4, 7.5, 8.4], "optB88-vdW": [-0.11, 0.74, 5.7, 7.0, 7.9], "RPBE": [-0.15, 0.7, 6.2, 7.4, 8.3], "bonds_at_the_saddle": "Si–H 1.87 Å", "log10_prefactor": 13.5}, {"step": "cyclo[CCHCHCHCH]* → CHCHCHCHC*", "times": "5", "rev-vdW-DF2": [0.01, 1.0, 2.8, 4.5, 5.8], "r²SCAN+rVV10": [0.04, 1.14, 1.3, 3.3, 4.7], "optB88-vdW": [0.02, 1.06, 2.1, 4.0, 5.3], "RPBE": [0.14, 1.17, 1.0, 3.0, 4.5], "bonds_at_the_saddle": "C–C 1.85 Å", "log10_prefactor": 13.3}, {"step": "SiHN(CH3)2* → SiN(CH3)2* + H*", "times": "3", "rev-vdW-DF2": [-0.37, 0.49, 8.3, 9.2, 9.8], "r²SCAN+rVV10": [-0.38, 0.51, 8.0, 8.9, 9.6], "optB88-vdW": [-0.38, 0.47, 8.5, 9.3, 9.9], "RPBE": [-0.4, 0.48, 8.4, 9.2, 9.8], "bonds_at_the_saddle": "Si–H 2.96 Å", "log10_prefactor": 13.4}, {"step": "SiN(CH3)2* → N(CH3)2* + Si*", "times": "3", "rev-vdW-DF2": [0.06, 1.08, 0.4, 2.3, 3.7], "r²SCAN+rVV10": [0.1, 1.19, -0.8, 1.4, 2.9], "optB88-vdW": [0.12, 1.08, 0.4, 2.3, 3.7], "RPBE": [0.41, 1.5, -4.1, -1.3, 0.6], "bonds_at_the_saddle": "N–Si 2.24 Å", "log10_prefactor": 11.9}, {"step": "CHCHCHCHC* → CCHCHCHC* + H*", "times": "5", "rev-vdW-DF2": [-0.33, 0.7, 7.5, 8.7, 9.5], "r²SCAN+rVV10": [-0.46, 0.73, 7.2, 8.4, 9.3], "optB88-vdW": [-0.25, 0.69, 7.6, 8.7, 9.5], "RPBE": [-0.17, 0.51, 9.5, 10.3, 10.9], "bonds_at_the_saddle": "C–H 1.66 Å", "log10_prefactor": 14.8}, {"step": "CCHCHCHC* → CCHCHCC* + H*", "times": "5", "rev-vdW-DF2": [0.53, 1.5, -0.5, 2.1, 3.9], "r²SCAN+rVV10": [0.65, 1.65, -2.1, 0.8, 2.8], "optB88-vdW": [0.47, 1.49, -0.4, 2.2, 4.0], "RPBE": [0.55, 1.44, 0.1, 2.6, 4.3], "bonds_at_the_saddle": "C–H 1.83 Å", "log10_prefactor": 15.2}, {"step": "N(CH3)2* → CH3NCH2* + H*", "times": "3", "rev-vdW-DF2": [-0.28, 1.46, -1.0, 1.5, 3.2], "r²SCAN+rVV10": [-0.34, 1.46, -1.1, 1.4, 3.2], "optB88-vdW": [-0.23, 1.58, -2.3, 0.4, 2.3], "RPBE": [-0.11, 1.4, -0.4, 2.0, 3.7], "bonds_at_the_saddle": "C–H 1.42 Å", "log10_prefactor": 14.3}, {"step": "Mo(cyclo[CCHCHCHCH])* + H* → Mo(Cp)*", "times": "10", "rev-vdW-DF2": [-0.58, 0.87, 3.8, 5.4, 6.6], "r²SCAN+rVV10": [-0.58, 0.96, 2.8, 4.6, 5.9], "optB88-vdW": [-0.66, 0.9, 3.4, 5.1, 6.3], "RPBE": [-0.93, 0.75, 5.1, 6.5, 7.4], "bonds_at_the_saddle": "C–H 1.54 Å", "log10_prefactor": 13.0}, {"step": "CH3NCH2* → CH3NCH2(g)", "times": "3", "rev-vdW-DF2": [2.3, 2.3, -5.1, -1.0, 1.9], "r²SCAN+rVV10": [2.45, 2.45, -6.7, -2.4, 0.7], "optB88-vdW": [2.28, 2.28, -4.9, -0.9, 2.0], "RPBE": [1.19, 1.19, 6.8, 8.8, 10.2], "log10_prefactor": 19.2}, {"step": "2 H* → H2*", "times": "6", "note": "Its top is the highest of several saddles.", "rev-vdW-DF2": [1.01, 1.18, 2.1, 4.3, 6.0], "r²SCAN+rVV10": [1.17, 1.29, 0.9, 3.4, 5.2], "optB88-vdW": [0.96, 1.14, 2.5, 4.7, 6.3], "RPBE": [0.86, 1.11, 2.8, 5.0, 6.5], "bonds_at_the_saddle": "H–H 0.76 Å", "log10_prefactor": 14.8}, {"step": "H2* → H2(g)", "times": "6", "rev-vdW-DF2": [0.06, 0.06, 11.4, 11.4, 11.3], "r²SCAN+rVV10": [0.05, 0.05, 11.5, 11.4, 11.4], "optB88-vdW": [0.07, 0.07, 11.3, 11.2, 11.2], "RPBE": [-0.01, 0.0, 12.2, 12.0, 11.8], "log10_prefactor": 11.9}, {"step": "Mo* → Mo(s)", "times": "5", "reaction_energy_eV": {"rev-vdW-DF2": -1.62, "r²SCAN+rVV10": -1.6, "optB88-vdW": -1.6, "RPBE": -1.41}}, {"step": "5/3 Mo(s) + Si* → 1/3 Mo5Si3(s)", "times": "3", "reaction_energy_eV": {"rev-vdW-DF2": -1.21, "r²SCAN+rVV10": -1.34, "optB88-vdW": -1.14, "RPBE": -1.21}}]}]}, "competing_reactions": {"fastest_steps_of_each_reactant_and_ligand": {"MoH2Cp2*": [{"step": "MoH2Cp2* → MoHCp2* + H*", "rev-vdW-DF2": [-0.84, 0.23, 11.7, 12.1, 12.4], "r²SCAN+rVV10": [-0.91, 0.25, 11.6, 12.0, 12.3], "optB88-vdW": [-0.7, 0.22, 11.9, 12.2, 12.5], "RPBE": [-0.79, 0.0, 13.0, 13.1, 13.1], "bonds_at_the_saddle": "Mo–H 2.42 Å", "log10_prefactor": 14.2}, {"step": "MoH2Cp2* → MoH2(Cp)* + (Cp)*", "values": "as above"}, {"step": "MoH2Cp2* → MoH2(cyclo[CCHCHCHCH])(Cp)* + H*", "rev-vdW-DF2": [-0.93, 0.76, 5.7, 6.9, 7.7], "r²SCAN+rVV10": [-0.9, 0.82, 5.1, 6.4, 7.3], "optB88-vdW": [-0.79, 0.89, 4.3, 5.8, 6.8], "RPBE": [-0.53, 0.91, 4.1, 5.6, 6.6], "bonds_at_the_saddle": "C–H 1.30 Å", "log10_prefactor": 13.6}, {"step": "MoH2Cp2* → MoH2Cp2(g)", "rev-vdW-DF2": [1.57, 1.57, 1.7, 4.5, 6.4], "r²SCAN+rVV10": [1.71, 1.71, 0.3, 3.3, 5.4], "optB88-vdW": [1.64, 1.64, 0.9, 3.9, 5.9], "RPBE": [-0.1, 0.0, 13.0, 13.1, 13.1], "log10_prefactor": 18.3}], "SiH3N(CH3)2*": [{"step": "SiH3N(CH3)2* → SiH2N(CH3)2* + H*", "values": "as above"}, {"step": "SiH3N(CH3)2* → N(CH3)2* + SiH3*", "note": "In DFT further bonds parted beyond its top.", "rev-vdW-DF2": [-0.88, 0.52, 6.0, 7.0, 7.7], "r²SCAN+rVV10": [-0.83, 0.58, 5.3, 6.4, 7.2], "optB88-vdW": [-0.94, 0.49, 6.3, 7.2, 7.9], "RPBE": [-0.58, 0.64, 4.7, 5.9, 6.7], "bonds_at_the_saddle": "N–Si 2.43 Å", "log10_prefactor": 11.5}, {"step": "SiH3N(CH3)2* → SiH3N(CH3)2(g)", "rev-vdW-DF2": [1.5, 1.5, 1.9, 4.6, 6.5], "r²SCAN+rVV10": [1.64, 1.64, 0.4, 3.3, 5.4], "optB88-vdW": [1.41, 1.41, 2.9, 5.4, 7.1], "RPBE": [0.54, 0.54, 12.2, 13.0, 13.1], "log10_prefactor": 17.8}], "(Cp)*": [{"step": "(Cp)* → cyclo[CCHCHCHCH]* + H*", "rev-vdW-DF2": [-0.32, 0.71, 7.0, 8.1, 8.9], "r²SCAN+rVV10": [-0.43, 0.77, 6.3, 7.5, 8.4], "optB88-vdW": [-0.31, 0.78, 6.2, 7.4, 8.3], "RPBE": [-0.31, 0.96, 4.3, 5.9, 7.0], "bonds_at_the_saddle": "C–H 1.70 Å", "log10_prefactor": 14.3}, {"step": "(Cp)* → CHCHCHCHCH*", "rev-vdW-DF2": [-0.35, 0.64, 6.7, 7.8, 8.6], "r²SCAN+rVV10": [-0.34, 0.67, 6.4, 7.5, 8.4], "optB88-vdW": [-0.31, 0.67, 6.4, 7.5, 8.4], "RPBE": [0.0, 0.82, 4.8, 6.2, 7.3], "bonds_at_the_saddle": "C–C 2.09 Å", "log10_prefactor": 13.4}]}, "the_precursor_alone": {"about": "One dose and purge of the precursor on the clean face at 400 °C, in rev-vdW-DF2's simulation.", "gases_given_off_less_taken_up_per_nm2": {"H2(g)": 5.2, "MoH2Cp2(g)": -1.8, "CpH(g)": 0.014, "C2H2(g)": 0.0096}, "left_on_each_nm2": {"CCHCHCC*": 1.8, "Mo(cyclo[CCHCHCHCH])*": 1.3, "Mo(Cp)*": 0.58}, "one_of_its_routes": "MoH2Cp2(g) → Mo(Cp)* + CCHCHCC* + 5/2 H2(g)", "steps": [{"step": "MoH2Cp2(g) → MoH2Cp2*", "values": "as above"}, {"step": "MoH2Cp2* → MoHCp2* + H*", "values": "as above"}, {"step": "MoHCp2* → MoH(Cp)* + (Cp)*", "rev-vdW-DF2": [-0.97, 0.49, 7.7, 8.6, 9.3], "r²SCAN+rVV10": [-0.98, 0.54, 7.1, 8.2, 8.9], "optB88-vdW": [-0.98, 0.44, 8.2, 9.0, 9.6], "RPBE": [-1.0, 0.55, 7.0, 8.1, 8.8], "bonds_at_the_saddle": "Mo–C 2.89 Å", "log10_prefactor": 12.9}, {"step": "MoH(Cp)* → Mo(Cp)* + H*", "values": "as above"}, {"step": "(Cp)* → cyclo[CCHCHCHCH]* + H*", "values": "as above"}, {"step": "cyclo[CCHCHCHCH]* → CHCHCHCHC*", "values": "as above"}, {"step": "CHCHCHCHC* → CCHCHCHC* + H*", "values": "as above"}, {"step": "CCHCHCHC* → CCHCHCC* + H*", "values": "as above"}, {"step": "2 H* → H2*", "times": "5/2", "values": "as above"}, {"step": "H2* → H2(g)", "times": "5/2", "values": "as above"}]}, "by_thermodynamics": {"about": "Each reactant's most favourable overall reaction by itself or with the film, whatever its rate, among the calculated solids and this network's gases, by rev-vdW-DF2's free energy at 300 °C.", "MoH2Cp2": {"reaction": "18/7 Mo5Si3(s) + MoH2Cp2(g) → 27/7 MoSi2(s) + 10 MoC(s) + 6 H2(g)", "electronic energy, and free energy at 200, 300 and 400 °C with each gas at 1 bar, in eV": {"rev-vdW-DF2": [-3.49, -6.98, -7.43, -7.9], "r²SCAN+rVV10": [-2.57, -6.07, -6.51, -6.99], "optB88-vdW": [-3.09, -6.59, -7.04, -7.51], "RPBE": [0.17, -3.33, -3.78, -4.25]}, "agreement": "The functionals agree on the sign at 300 °C, where they differ by up to 3.65 eV, or 59% of its mean size."}, "SiH3N(CH3)2": {"reaction": "0.6071 Mo5Si3(s) + SiH3N(CH3)2(g) → 1.036 MoSi2(s) + 1/4 Si3N4(s) + 2 MoC(s) + 9/2 H2(g)", "electronic energy, and free energy at 200, 300 and 400 °C with each gas at 1 bar, in eV": {"rev-vdW-DF2": [-1.51, -3.78, -4.09, -4.43], "r²SCAN+rVV10": [-1.34, -3.61, -3.93, -4.26], "optB88-vdW": [-1.42, -3.69, -4.01, -4.34], "RPBE": [-0.29, -2.55, -2.87, -3.2]}, "agreement": "The functionals agree on the sign at 300 °C, where they differ by up to 1.22 eV, or 33% of its mean size."}}, "decomposition_in_the_gas": {"method": "Single points in Gaussian bases in our DFT code, on PBE0-D3(BJ) structures, for the single steps that a search with the learned potential OrbMol-v2 found likeliest. Saddles have transition-state theory's rates, and bonds that break without one a ceiling, from rejoining at every collision. The rates are for 10 Pa of the vapour in 100 Pa of N2, and are forward ones alone, so less is lost where the products rejoin. Surfaces, chains and routes of several steps aren't counted, and can be far faster. Against 5 measured rates of silanes' and aluminium alkyls' eliminations at high pressure, the rates were off by a mean factor of 18.1 in ωB97M-V, 19.8 in PBE0-D3(BJ) and 86.0 in r²SCAN-D4. As free-energy barriers, in ωB97M-V, 8 differences between them of over 0.2 eV (0.68 on average) were 29% off, and 100% had the right sign. So ωB97M-V missed our pass mark (tenfold, with differences under 50% off and 85% right in sign). No transition metal's rate was checked, nor the slowing at low pressure. These rates aren't in the simulation.", "MoH2Cp2": {"fastest_at_400_°C": "MoH2Cp2 → MoCp2 + H2", "doubts": ["Some of these results are doubtful; see the notes after them."], "log10 of a ceiling on the calculated channels' forward rate per second at 200, 300 and 400 °C": {"ωB97M-V": [-1.3, 1.6, 3.7], "PBE0-D3(BJ)": [-1.9, 1.2, 3.3], "r²SCAN-D4": [-2.4, 0.8, 3.0], "ωB97M(2)": [-4.0, -0.6, 1.8]}, "notes_on_the_results": {"doubts": ["The fastest channel, MoH2Cp2 → MoCp2 + H2, needs a change of spin, so its real rate may be lower by many powers of ten.", "CCSD(T)'s barrier of MoH2Cp2 → MoCp2 + H2 isn't given, as its restricted orbitals can't hold opposed spins."]}}, "SiH3N(CH3)2": {"fastest_at_400_°C": "SiH3N(CH3)2 → SiHN(CH3)2 + H2", "log10 of the calculated channels' forward rate per second at 200, 300 and 400 °C": {"ωB97M-V": [-14.8, -9.8, -6.3], "PBE0-D3(BJ)": [-13.4, -8.7, -5.3], "r²SCAN-D4": [-12.9, -8.3, -4.9], "ωB97M(2)": [-15.8, -10.6, -7.0], "CCSD(T)": [-15.0, -10.0, -6.5]}}}}, "simulated_growth": {"about": "Simulated every 25 °C. Growth is the metal's atoms a nm² in the last cycle, and counts from 0.15. It's unlimited, as in chemical vapour deposition, if it's over 30 or if a dose of the precursor by itself still deposits over a quarter as much after 200 to 1,900 s of it, on the shared steps, which lack any traps or routes that this cycle's add. That deposit may then still be changing, by tenfold or more. What one reactant deposits otherwise is named at about that share, and etching is a net loss of the metal. Such rates assume an endless supply of gas. Self-limited growth needn't be saturated, since the cycle may clear the residues that stop a reactant by itself. A window is where growth is self-limited, the metal's share of the deposit is within 9 at.% of the film's, the precursor doesn't go on depositing with its residues, and no foreign solid is named. One is named only if it's favoured at the end of every dose (in unlimited growth, of the precursor's), among the elements and the incomplete set of compounds, nearly all binary, that were calculated. The face also has to hold over one atom a nm² of each of its foreign elements, even if only in whole ligands, so a solid may be favoured within a window too. Of several, the one that gains most for each of its atoms is named, though another may be more stable. All four functionals put every checked deposition from a halide, a carbonyl or RuO4 too far uphill, by about half of its enthalpy's mean size, so a lack of growth, or etching, may be false even where they agree.", "doubt": "The precursor's carbon has no sink in the model's main runs, so any that stays shuts the face, and limits the growth by assumption. A lack of deposition by the precursor alone, or a window's upper end, is therefore no sign that it's stable. In the other limit, if its carbon can also become graphite with no barrier, which may be too easy, the precursor alone first goes on depositing at 625 °C in rev-vdW-DF2. Only bare C atoms and chains become graphite, so any other fragments can jam the face, and delay that by over 100 K.", "rev-vdW-DF2": {"outcomes": {"50 to 75 °C": "no growth of Mo5Si3", "100 to 150 °C": "no growth of Mo5Si3, with solid C favoured", "175 to 225 °C": "no growth of Mo5Si3, with solid SiC favoured", "250 to 300 °C": "no growth of Mo5Si3, with solid C favoured", "325 to 550 °C": "no growth of Mo5Si3, with solid SiC favoured", "575 to 650 °C": "no growth of Mo5Si3, with solid C favoured"}, "°C": [100, 150, 200, 250, 300, 350, 400], "Mo in a cycle": [0, 0, 0, 0, 0, 0, 0], "Si in a cycle": [0, 0.075, 0, 0, 0, 0, 0], "Mo from the precursor alone, with no sink for its carbon": [0, 0, 0, 0, 0, 0, 0], "Mo from the precursor alone, if its residues can form solids, and its carbon graphite, with no barrier": [0, 0, 0, 0, 0, 0, 0], "still_changing_in_the_last_cycle": "550 to 575 °C", "C left in broken ligands by its first dose": [7.5, 8.4, 8.8, 9.3, 10, 12, 15], "at_400_°C_where_the_cycles_give_no_growth": {"left_on_each_nm2": {"Si*": 18, "Mo(cyclo[CCHCHCHCH])*": 2.0, "CCC*": 1.7, "CCHCHCC*": 0.85}, "most_limiting_step": "Mo(cyclo[CCHCHCHCH])* → Mo* + cyclo[CCHCHCHCH]*, in the dose and purge of SiH3N(CH3)2. Its barrier on the bare face is 2.64 eV. Made ten times faster both ways, it raises the growth a few cycles later from 7.6e-06 to 7.6e-05, the most of 22 tried that pile up no residue. Over the last 20 of 200 more cycles the mean growth is 7.7e-05 with that haste, and 7.8e-06 without. It makes a bare adatom, which real growth may not need."}}, "r²SCAN+rVV10": {"outcomes": {"50 to 100 °C": "no growth of Mo5Si3", "125 to 150 °C": "no growth of Mo5Si3, with solid C favoured", "175 to 250 °C": "no growth of Mo5Si3, with solid SiC favoured", "275 to 325 °C": "no growth of Mo5Si3, with solid C favoured", "350 to 625 °C": "no growth of Mo5Si3, with solid SiC favoured", "650 °C": "no growth of Mo5Si3, with solid C favoured"}, "°C": [100, 150, 200, 250, 300, 350, 400], "Mo in a cycle": [0, 0, 0, 0, 0, 0, 0], "Si in a cycle": [0, 0.052, 0, 0, 0, 0, 0], "Mo from the precursor alone, with no sink for its carbon": [0, 0, 0, 0, 0, 0, 0], "Mo from the precursor alone, if its residues can form solids, and its carbon graphite, with no barrier": [0, 0, 0, 0, 0, 0, 0], "still_changing_in_the_last_cycle": "650 °C", "C left in broken ligands by its first dose": [6.4, 7.6, 8.1, 8.4, 9.1, 10, 12], "at_400_°C_where_the_cycles_give_no_growth": {"left_on_each_nm2": {"Si*": 18, "Mo(cyclo[CCHCHCHCH])*": 2.1, "CCHCHCC*": 2.0, "CCC*": 0.23}, "most_limiting_step": "Mo(cyclo[CCHCHCHCH])* → Mo* + cyclo[CCHCHCHCH]*, in the dose and purge of SiH3N(CH3)2. Its barrier on the bare face is 2.92 eV. Made ten times faster both ways, it raises the growth a few cycles later from 6e-08 to 6e-07, the most of 32 tried that pile up no residue. Over the last 20 of 200 more cycles the mean growth is 6.1e-07 with that haste, and 6.1e-08 without. It makes a bare adatom, which real growth may not need."}}, "optB88-vdW": {"outcomes": {"50 °C": "no growth of Mo5Si3", "75 to 175 °C": "no growth of Mo5Si3, with solid C favoured", "200 to 225 °C": "no growth of Mo5Si3, with solid SiC favoured", "250 to 300 °C": "no growth of Mo5Si3, with solid C favoured", "325 to 525 °C": "no growth of Mo5Si3, with solid SiC favoured", "550 to 650 °C": "no growth of Mo5Si3, with solid C favoured"}, "°C": [100, 150, 200, 250, 300, 350, 400], "Mo in a cycle": [0, 0, 0, 0, 0, 0, 0], "Si in a cycle": [0, 0.009, 0, 0, 0, 0, 0], "Mo from the precursor alone, with no sink for its carbon": [0, 0, 0, 0, 0, 0, 0], "Mo from the precursor alone, if its residues can form solids, and its carbon graphite, with no barrier": [0, 0, 0, 0, 0, 0, 0], "still_changing_in_the_last_cycle": "500 to 525 °C", "C left in broken ligands by its first dose": [6.2, 7.6, 8.2, 8.7, 9.7, 10, 13], "at_400_°C_where_the_cycles_give_no_growth": {"left_on_each_nm2": {"Si*": 18, "Mo(cyclo[CCHCHCHCH])*": 1.8, "CCHCHCC*": 1.5, "CCC*": 0.85}, "most_limiting_step": "Mo(cyclo[CCHCHCHCH])* → Mo* + cyclo[CCHCHCHCH]*, in the dose and purge of SiH3N(CH3)2. Its barrier on the bare face is 2.50 eV. Made ten times faster both ways, it raises the growth a few cycles later from 7.3e-05 to 0.00072, the most of 25 tried that pile up no residue. Over the last 20 of 200 more cycles the mean growth is 0.00068 with that haste, and 7.6e-05 without. It makes a bare adatom, which real growth may not need."}}, "RPBE": {"outcomes": {"50 to 75 °C": "no growth of Mo5Si3", "100 to 150 °C": "no growth of Mo5Si3, with solid C favoured", "175 to 200 °C": "no growth of Mo5Si3, with solid SiC favoured", "225 to 275 °C": "no growth of Mo5Si3, with solid C favoured", "300 to 325 °C": "no growth of Mo5Si3, with solid SiC favoured", "350 to 400 °C": "no growth of Mo5Si3, with solid C favoured", "425 to 650 °C": "no growth of Mo5Si3, with solid SiC favoured"}, "°C": [100, 150, 200, 250, 300, 350, 400], "Mo in a cycle": [0, 0, 0, 0, 0, 0, 0], "Si in a cycle": [0, 0.076, 0, 0, 0, 0, 0], "Mo from the precursor alone, with no sink for its carbon": [0, 0, 0, 0, 0, 0, 0], "Mo from the precursor alone, if its residues can form solids, and its carbon graphite, with no barrier": [0, 0, 0, 0, 0, 0, 0], "still_changing_in_the_last_cycle": "600 °C", "C left in broken ligands by its first dose": [0.032, 0.061, 0.1, 0.17, 0.26, 0.36, 0.49], "at_400_°C_where_the_cycles_give_no_growth": {"left_on_each_nm2": {"Si*": 17, "CCC*": 2.3, "Mo(Cp)*": 1.4, "Mo(cyclo[CCHCHCHCH])*": 0.054}, "most_limiting_step": "The face is still slowly filling with C, of which the doses remove less than they bring."}}, "rev-vdW-DF2, if every adsorbate crowds every other": {"50 to 125 °C": "no growth of Mo5Si3", "150 to 275 °C": "no growth of Mo5Si3, with solid C favoured", "300 to 325 °C": "no growth of Mo5Si3, with solid SiC favoured", "350 °C": "no growth of Mo5Si3, with solid C favoured", "375 to 400 °C": "no growth of Mo5Si3, with solid SiC favoured", "425 to 650 °C": "no growth of Mo5Si3, with solid C favoured"}}, "one_simulated_cycle": {"about": "Cycle 100 of rev-vdW-DF2's simulation at 400 °C, on each nm². Only the largest amounts are given.", "doses": [{"dose": "MoH2Cp2", "gases_given_off_less_taken_up": {}, "left_after_its_purge": {"Si*": 18, "Mo(cyclo[CCHCHCHCH])*": 2.0, "CCC*": 1.7, "CCHCHCC*": 0.85, "Mo(Cp)*": 0.07}, "change_in_solids": {}}, {"dose": "SiH3N(CH3)2", "gases_given_off_less_taken_up": {}, "left_after_its_purge": {"Si*": 18, "Mo(cyclo[CCHCHCHCH])*": 2.0, "CCC*": 1.7, "CCHCHCC*": 0.85, "Mo(Cp)*": 0.068}, "change_in_solids": {}}]}, "simulated_window_up_to_400_°C": {"rev-vdW-DF2": "none", "r²SCAN+rVV10": "none", "optB88-vdW": "none", "RPBE": "none", "agreement": "No functional has one.", "rev-vdW-DF2, if every adsorbate crowds every other": "none"}}